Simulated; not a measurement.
{"formula": "Pt3In2Ga2", "space_group": "C2/m", "property": "optical response and colour of a metal", "method": {"name": "r²SCAN", "program": "dft", "known_error": "In our tests on 21 metals, its reflectance near 633 nm missed the measured one by 4 percentage points in the median, but by 19 to 28 in copper, TiN and AuAl₂, and in an earlier test by 38 in VN."}, "notes": ["The spectrum is that of independent particles, without local fields or spin–orbit coupling. The free electrons' damping isn't calculated, but taken as 0.1 eV. The transitions between bands are smeared by 0.1 eV, and their lifetimes, which would smooth peaks and dips, are left out.", "The lowest plasmon is taken as the first energy at which ε₁ rises through zero with an ε₂ under 2, or under 5 if that zero is sharp. The strongest peak of energy loss can lie far higher. Over 8 eV ε₁ often grazes zero, so the plasmon can be many eV wide, and another zero could have counted. Its energy hasn't been tested against measurement."], "structure": {"cell": {"a": 9.956, "b": 3.988, "c": 7.889, "beta": 126.63}, "sites": [["Pt", "2a", 0, 0, 0], ["Pt", "4i", 0.3413, 0, 0.3042], ["In", "4i", 0.0935, 0, 0.3989], ["Ga", "4i", 0.3262, 0, 0.957]], "relaxed_in": "r²SCAN", "starting_structure": "a calculated one from the Alexandria database"}, "values": {"unscreened_plasma_energy_of_free_electrons_eV": 6.28, "least_unscreened_plasma_energy_over_polarisations_eV": 4.42, "polarisation_of_plasmon_and_onset": "in the direction in which the crystal conducts best", "lowest_plasmon_eV": 13.77, "interband_onset_eV": null, "reflectance_percent": {"450 nm": 47, "550 nm": 56, "633 nm": 61, "650 nm": 62}, "permittivity_at_633_nm": {"ε1": -8.0, "ε2": 11}, "interband_ε2": {"0.5 eV": 73, "0.75 eV": 36, "1 eV": 29, "1.25 eV": 24, "1.5 eV": 20, "2 eV": 10, "3 eV": 12, "5 eV": 8.6}, "plasmonic_quality_−ε1/ε2_at_633_nm": 0.72, "colour_CIELAB": {"L*": 80, "a*": 1, "b*": 9, "C*": 9}, "sunlight_absorbed_by_an_opaque_piece_percent": 35, "daylight_through_a_10_nm_film_percent": 33, "width_of_hyperbolic_range_eV": 0.0, "absorption_of_a_small_sphere_in_water_um2_per_um3": {"400 to 700 nm": 18, "700 to 1350 nm": 5.7}, "mean_interband_ε2_from_800_to_2500_nm": 32}, "ground_state": {"method": "r²SCAN", "program": "dft", "energy_above_hull_meV_per_atom": 67, "magnetic_order": "none"}, "notes_on_the_results": {"notes": ["A reflectance is a flat surface's at normal incidence, and the colour is that of its mirror reflection in daylight. They and ε are means over polarisations. The film is free-standing, and the sunlight is AM1.5G. The sphere is far smaller than the wavelength, and a value for a range is a mean over photon energy.", "The crystal is so anisotropic that the film is calculated from the whole tensor of ε, and not from its mean. The film's value is the daylight that passes through flat grains which are much wider than the wavelength, averaged over all their orientations, for unpolarised light that falls face on. A single crystal 10 nm thick would pass 28 to 37%, depending on its orientation. A film whose grains are far smaller than its thickness would pass 34%, by Bruggeman's effective medium. We haven't tested either model of the grains against a measured film, and grains of a size between them can give a value outside both.", "The free electrons' plasma energy is 6.28 eV (7.6 along b, 6.4 along c and 4.4 perpendicular to the bc plane). The plasmon is given for light polarised in the direction in which the crystal conducts best. With the transitions between bands, the lowest plasmon lies at 13.77 eV, where that polarisation's ε₁ rises through zero and ε₂, with the free electrons' part, is 1.1.", "Up to 8 eV, the mean ε₂ of the transitions between bands has a local peak of 12 at 3.1 eV. For light polarised in the direction in which the crystal conducts best, the ε₂ of the transitions between bands is already over 1 at 0.3 eV, the lowest energy that is looked at, so no onset is given. A clear window, in which it stays under 1 just above the plasmon, is looked for only where the plasmon lies under 5 eV.", "At 633 nm, by axis, ε is −16 + 12i along b, −15 + 13i at 21° from c and 6.5 + 8.4i at 58° from a. Depending on the polarisation, the reflectance runs from 33 to 76%, a contrast of 44 points by the unrounded values.", "The absorption of a small sphere of it in water has no strong, clear peak between 0.5 and 5 eV, but rises to 65 μm² per μm³ by 5 eV. The sphere's plasmon needs ε₁ near −3.5 and a small ε₂.", "From 1.46 eV to 4.76 eV, ε₁ is negative for one polarisation and positive for another. But to count as hyperbolic it has to be larger in size than ε₂ in both, and no such range is 0.05 eV wide. Within that stretch it comes nearest at 2.26 eV, where ε is −9.9 + 9.8i along b and 8.4 + 9.7i at 57° from a."]}, "run_times": {"this_property": ["r²SCAN single point with independent-particle optics (7 atoms, 540 k-points, 270-point k-mesh for the optics, 108 bands, k·p interpolation between the k-points): 1.8 min on 4 vCPUs (AMD EPYC)."]}}